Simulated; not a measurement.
{"formula": "Ca2NiCuGa", "space_group": "Imm2", "property": "electric field gradients and quadrupole couplings", "method": {"name": "r²SCAN", "program": "our DFT code", "known_error": "In our tests on 74 crystals, 83 quadrupole couplings of various elements lay typically 10% from the measured ones, and within 25% four times in five, though small ones can be far off."}, "notes": ["The gradients are for atoms at rest. Vzz is the tensor's principal value of largest size. A coupling is the size of eQVzz/h, for the isotope's tabulated quadrupole moment Q (Stone, IAEA, INDC(NDS)-0833, 2021).", "The gradient at Ni is less sure than the known error says. In our repeats of gradients over 0.3 × 10²¹ V/m² that passed our other checks, our DFT code's and VASP's sizes differed by over a quarter at 17 of 48 sites of Ni and 12 of 44 of Ir, against 4% of all others."], "caution": "Some of these results are doubtful; see the notes after them.", "values": {"sites": {"Ca": {"Vzz_1e21_V_per_m2": -2.3, "asymmetry": 0.72, "isotope": "43Ca", "quadrupole_coupling_size_MHz": 2.27, "highest_NQR_line_MHz": 0.46}, "Ni": {"Vzz_1e21_V_per_m2": 2.13, "asymmetry": 0.89, "isotope": "61Ni", "quadrupole_coupling_size_MHz": 8.34, "highest_NQR_line_MHz": 4.69}, "Cu": {"Vzz_1e21_V_per_m2": 6.03, "asymmetry": 0.87, "Vzz_axis": "along b", "isotope": "63Cu", "quadrupole_coupling_size_MHz": 32.1, "highest_NQR_line_MHz": 18.0}, "Ga": {"Vzz_1e21_V_per_m2": 5.93, "asymmetry": 0.68, "isotope": "69Ga", "quadrupole_coupling_size_MHz": 24.5, "highest_NQR_line_MHz": 13.2}}}, "structure": {"cell": {"a": 4.185, "b": 9.048, "c": 5.253}, "sites": [["Ca", "4d", 0, 0.3076, 0], ["Ni", "2a", 0, 0, 0.2442], ["Cu", "2a", 0, 0, 0.7485], ["Ga", "2b", 0, 0.5, 0.5121]], "relaxed_in": "r²SCAN", "starting_structure": "a calculated one from the Open Quantum Materials Database"}, "ground_state": {"method": "r²SCAN", "program": "our DFT code", "energy_above_hull_meV_per_atom": 17, "magnetic_order": "none"}, "notes_on_the_results": {"notes": ["By Löwdin's projections, Cu's d orbitals hold 9.73 electrons, and dxy + dx²−y² − (dxz + dyz)/2 − dz² is −0.04, with z along the axis of Vzz. These counts move charge from anions to cations, so they compare only between sites with like neighbours, and to about 0.03 electron. A positive imbalance makes Vzz more positive, but uneven p orbitals, which aren't counted, often outweigh it.", "At Ca, Ni and Ga, a coarser mesh of k-points may change the gradient by up to a quarter, or by 0.04 × 10²¹ V/m² where it is small.", "Where the asymmetry is near 1, Vzz's sign and axis say little."]}, "run_times": {"this_property": ["Our DFT code, r²SCAN single point with electric field gradients (5 atoms, 4,000 k-points): 33 s on 16 vCPUs (AMD EPYC).", "Our DFT code, r²SCAN single point with electric field gradients (5 atoms, 1,920 k-points): 55 s on 4 vCPUs (AMD EPYC).", "Our DFT code, r²SCAN single point (5 atoms, 864 k-points): 39 s on 4 vCPUs (AMD EPYC).", "Together these used 15 vCPU-minutes."]}}